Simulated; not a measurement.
{"material": "amorphous In₆₄Zn₂₁Sn₁₅ oxide", "family": "amorphous oxide semiconductors", "design": {"base": "In", "second": "Sn", "second_percent": 15, "third": "Zn", "third_percent": 21, "fourth": null, "fourth_percent": 0}, "nominal_atomic_percent": {"In": 25.91, "O": 59.51, "Sn": 6.07, "Zn": 8.5}, "method": "One cell of this glass, which learned potentials quenched from the melt and DFT then relaxed. One cell's values scatter about the glass's. Springs kept the hot anions from pairing. So fast a quench leaves more disorder than a real glass has, and the composition may really crystallise or unmix. VASP then calculated the cells in r²SCAN+rVV10 at one k-point, without spin. A cell counts as relaxed if no force is over 0.15 eV/Å. A learned potential proposes how the ions follow a strain or a field, and directions in which it slides are pinned. That can leave one cell's modulus a fifth too high. The moduli are Voigt's averages, an upper bound. Neighbours are counted within 1.32 times the cation's usual distance to its three nearest anions, and their means are over the cations. The mean bond length averages each kind of bond's median. The formation energy is from the elements' crystals and molecules, whose runs had their own cutoff and k-meshes, with no correction. The electrons' responses are plain r²SCAN's. ε∞ is from our DFT code, by perturbation theory on a 3×3×3 mesh, with the cells as VASP had relaxed them. The ions' part of κ is VASP's, with Born charges from a finite field at one k-point. The spectrum is VASP's, of independent electrons on a 3×3×3 mesh, with the empty bands raised by HSE06's shift. Tauc's line is fitted where α is 30,000 to 200,000 per cm, and no gap is given where it ends well below the cells' lowest transitions. The index is at 633 nm, from our DFT code's ε∞, with that spectrum's dispersion.", "check_against_measurements": {"summary": "Against measurements on dense films and bulk glasses of oxides and oxynitrides, this method's mean error, and its root-mean-square error in a change, were: density 1% low and 5% (45 cases); Young's modulus 18% low and 21% (29 cases); index 1% high and 3% (34 cases); dielectric constant κ 3% low and 37% (76 cases); Tauc gap 13% low and 23% (31 cases, and 1 with no value). Over amorphous materials of all sorts, they were 1% high and 2% for 50 bond lengths, and 1% high and 13% for 53 coordination numbers. No formation energy or thermal conductivity was compared. Those cases had ε∞ from VASP's finite field at one k-point, so the index and κ with our DFT code's ε∞ haven't been compared with measurements.", "properties": {"density": {"bar": "met", "least_change_taken_as_resolved": "12%"}, "Young's modulus": {"bar": "missed, with an error in a change of 21% (23% among films), against a bar of 11% and 64% for predicting no change", "least_change_taken_as_resolved": "26%"}, "refractive index": {"bar": "missed, with an error in a change of 4.1% among films, against a bar of 3.5% and 19% for predicting no change", "least_change_taken_as_resolved": "7%"}, "dielectric constant κ": {"bar": "missed, with an error in a change of 37% (45% among films), against a bar of 15% and 90% for predicting no change", "least_change_taken_as_resolved": "57%"}, "mean bond length": {"bar": "missed, with an error in a change of 2.7% among films, against a bar of 2% and 22% for predicting no change", "least_change_taken_as_resolved": "4%"}, "mean coordination number": {"bar": "missed, with an error in a change of 13% (15% among films), against a bar of 10% and 69% for predicting no change", "least_change_taken_as_resolved": "17%"}}}, "atoms_in_the_cell": {"In": 26, "O": 60, "Sn": 6, "Zn": 9}, "density_g_per_cm3": 6.798, "youngs_modulus_gpa": 126.257, "mean_coordination": 5.463, "mean_bond_length_angstrom": 2.13, "formation_energy_ev_per_atom": -1.746, "static_dielectric_constant": 16.233, "refractive_index": 2.222, "bulk_modulus_gpa": 124.99, "shear_modulus_gpa": 47.406, "electronic_dielectric_constant": 4.58, "hse06_gap_between_levels_at_gamma_ev": 2.098, "failures": [], "structure_from_the_learned_potential": {"cubic_cell_side_angstrom": 10.885, "positions_angstrom": {"In": [[8.113, 6.012, 8.861], [8.538, 2.872, 7.359], [7.459, 8.14, 5.836], [6.156, 6.592, 3.248], [5.405, 3.461, 8.805], [10.222, 0.701, 2.229], [0.041, 4.272, 2.004], [8.981, 9.303, 0.09], [10.215, 8.585, 7.465], [5.788, 4.615, 0.8], [7.272, 0.076, 8.512], [2.428, 7.671, 3.312], [2.559, 4.311, 7.296], [5.377, 0.596, 0.169], [4.773, 9.105, 6.058], [1.252, 10.345, 4.739], [2.036, 10.446, 0.48], [2.656, 2.06, 2.604], [2.672, 10.011, 8.244], [8.33, 3.059, 0.14], [2.565, 2.484, 9.995], [8.204, 0.344, 5.132], [9.935, 7.42, 3.621], [4.493, 8.27, 0.724], [10.545, 0.822, 9.051], [8.182, 3.905, 3.643]], "O": [[1.026, 3.111, 3.567], [1.228, 3.636, 8.881], [3.268, 9.381, 4.441], [10.753, 10.825, 0.258], [10.087, 7.729, 1.188], [6.572, 3.777, 7.142], [1.931, 1.317, 5.571], [9.026, 9.458, 5.953], [5.53, 8.408, 2.465], [5.725, 0.095, 2.123], [9.341, 3.575, 5.426], [6.95, 10.003, 10.373], [4.496, 6.154, 1.547], [9.464, 2.688, 1.88], [2.504, 8.524, 1.415], [7.39, 5.365, 1.9], [6.434, 4.858, 4.39], [7.564, 1.941, 3.942], [10.358, 1.683, 7.121], [6.395, 9.946, 4.752], [4.332, 5.426, 7.854], [7.454, 1.18, 6.835], [2.649, 6.412, 4.898], [9.875, 4.84, 0.035], [5.918, 1.535, 9.34], [1.581, 3.389, 0.845], [4.079, 4.031, 10.498], [3.442, 8.214, 7.378], [10.279, 0.743, 4.407], [1.469, 0.312, 2.561], [3.607, 2.566, 7.973], [1.499, 5.943, 2.237], [3.629, 3.913, 2.692], [9.712, 5.365, 3.281], [9.347, 9.945, 8.876], [1.942, 6.005, 10.428], [4.006, 9.946, 10.37], [10.079, 7.059, 8.979], [1.05, 4.19, 5.911], [1.598, 6.164, 7.83], [9.546, 4.653, 8.011], [4.858, 7.195, 9.884], [0.634, 8.648, 3.733], [7.294, 6.409, 7.019], [4.11, 0.035, 6.916], [7.732, 7.412, 10.402], [6.45, 2.658, 1.173], [4.299, 1.414, 4.045], [7.034, 4.462, 9.928], [1.133, 9.4, 6.721], [6.431, 9.137, 7.572], [1.727, 0.636, 9.33], [7.912, 7.753, 3.77], [5.459, 7.186, 5.285], [8.703, 10.185, 2.031], [1.824, 8.518, 9.608], [8.784, 1.911, 9.393], [3.355, 1.32, 0.712], [3.946, 3.825, 5.642], [10.432, 7.054, 5.846]], "Sn": [[0.209, 2.421, 5.366], [3.856, 1.788, 6.005], [2.87, 4.968, 1.12], [0.206, 5.299, 9.267], [3.132, 6.981, 8.918], [5.667, 5.316, 6.206]], "Zn": [[6.318, 8.363, 9.337], [8.753, 6.332, 0.898], [1.61, 7.397, 6.187], [5.977, 1.862, 2.948], [7.104, 9.558, 2.814], [10.213, 5.215, 6.124], [2.505, 4.571, 4.283], [0.975, 7.618, 0.402], [4.619, 10.32, 3.502]]}}, "structure_relaxed_by_dft": {"cubic_cell_side_angstrom": 10.862, "positions_angstrom": {"In": [[8.096, 6.009, 8.844], [8.514, 2.87, 7.34], [7.453, 8.116, 5.819], [6.124, 6.573, 3.242], [5.39, 3.463, 8.784], [10.202, 0.698, 2.224], [0.037, 4.255, 2.004], [8.958, 9.275, 0.089], [10.196, 8.574, 7.448], [5.77, 4.609, 0.794], [7.266, 0.075, 8.487], [2.443, 7.654, 3.304], [2.546, 4.303, 7.271], [5.372, 0.602, 0.157], [4.772, 9.089, 6.049], [1.256, 10.325, 4.726], [2.028, 10.423, 0.477], [2.664, 2.045, 2.601], [2.675, 9.994, 8.228], [8.309, 3.053, 0.139], [2.559, 2.479, 9.97], [8.19, 0.344, 5.107], [9.918, 7.412, 3.615], [4.485, 8.268, 0.725], [10.524, 0.821, 9.032], [8.161, 3.898, 3.63]], "O": [[1.025, 3.091, 3.554], [1.215, 3.624, 8.862], [3.261, 9.355, 4.445], [10.722, 10.804, 0.254], [10.067, 7.715, 1.194], [6.551, 3.763, 7.116], [1.934, 1.319, 5.568], [9.014, 9.445, 5.93], [5.499, 8.397, 2.478], [5.704, 0.091, 2.105], [9.315, 3.564, 5.411], [6.938, 9.99, 10.358], [4.482, 6.152, 1.561], [9.436, 2.68, 1.879], [2.498, 8.506, 1.408], [7.367, 5.336, 1.902], [6.416, 4.84, 4.381], [7.545, 1.937, 3.926], [10.335, 1.674, 7.106], [6.388, 9.924, 4.742], [4.326, 5.411, 7.845], [7.434, 1.176, 6.806], [2.653, 6.397, 4.895], [9.855, 4.826, 0.04], [5.909, 1.537, 9.301], [1.575, 3.375, 0.843], [4.065, 4.035, 10.474], [3.448, 8.194, 7.372], [10.261, 0.74, 4.396], [1.473, 0.302, 2.552], [3.591, 2.557, 7.962], [1.502, 5.914, 2.266], [3.642, 3.896, 2.676], [9.689, 5.358, 3.273], [9.324, 9.922, 8.855], [1.932, 5.995, 10.417], [4.003, 9.925, 10.322], [10.056, 7.056, 8.968], [1.038, 4.189, 5.894], [1.588, 6.152, 7.815], [9.524, 4.647, 7.996], [4.848, 7.163, 9.878], [0.644, 8.631, 3.717], [7.296, 6.379, 6.99], [4.116, 0.04, 6.908], [7.715, 7.398, 10.396], [6.424, 2.645, 1.152], [4.291, 1.407, 4.037], [7.02, 4.462, 9.904], [1.138, 9.388, 6.711], [6.431, 9.11, 7.555], [1.724, 0.635, 9.313], [7.891, 7.72, 3.753], [5.442, 7.17, 5.277], [8.694, 10.147, 2.036], [1.809, 8.507, 9.588], [8.765, 1.904, 9.372], [3.356, 1.315, 0.706], [3.936, 3.822, 5.626], [10.399, 7.052, 5.832]], "Sn": [[0.208, 2.416, 5.357], [3.859, 1.787, 5.996], [2.862, 4.957, 1.122], [0.202, 5.29, 9.25], [3.123, 6.963, 8.907], [5.643, 5.303, 6.189]], "Zn": [[6.296, 8.344, 9.322], [8.733, 6.313, 0.916], [1.615, 7.392, 6.177], [5.956, 1.858, 2.934], [7.091, 9.533, 2.806], [10.179, 5.213, 6.103], [2.479, 4.568, 4.26], [0.959, 7.617, 0.388], [4.611, 10.289, 3.489]]}}, "run_times": ["r²SCAN response to a field in our DFT code, 4 runs (99 to 101 atoms): 27 to 43 s each on one H100."]}